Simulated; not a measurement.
{"formula": "La2NiSn3", "space_group": "Cm", "property": "Mössbauer parameters", "of": {"nucleus": "119Sn"}, "method": {"name": "r²SCAN", "program": "dft", "known_error": "In our tests its isomer shifts missed 27 measured ones by 0.12 mm/s on average, and its splittings were typically a quarter off, and too large for tin(II)."}, "notes": ["The parameters are for atoms at rest. Velocities are for the γ ray of 23.87 keV. The splitting has the sign of eQVzz, for the excited level's tabulated quadrupole moment Q of −132 mb (Stone, IAEA, INDC(NDS)-0833, 2021). A site's number counts its element's sites in the structure's order.", "The isomer shift is against CaSnO₃ or SnO₂, from the density at the nucleus by a straight line that is fitted to the measured shifts of 27 sites. How well it ranks similar crystals hasn't been tested.", "Spin–orbit coupling is left out, which can move the gradients at and beside Sn. In our tests it moved some heavy elements' by next to nothing, and Bi's in Bi₂Se₃ by over half.", "Where the asymmetry is near 1, the signs and Vzz's axis say little."], "structure": {"cell": {"a": 11.589, "b": 4.604, "c": 7.624, "beta": 130.22}, "sites": [["La", "2a", 0, 0, 0], ["La", "2a", 0.1235, 0, 0.6627], ["Ni", "2a", 0.3823, 0, 0.2239], ["Sn", "2a", 0.3732, 0, 0.5572], ["Sn", "2a", 0.6596, 0, 0.4064], ["Sn", "2a", 0.7612, 0, 0.0997]], "relaxed_in": "r²SCAN", "starting_structure": "a calculated one from the Alexandria database"}, "values": {"sites": {"Sn1": {"isomer_shift_mm_per_s": 2.05, "quadrupole_splitting_mm_per_s": 1.07, "Vzz_1e21_V_per_m2": -13.0, "asymmetry": 0.04, "Vzz_axis": "towards a neighbouring Ni"}, "Sn2": {"isomer_shift_mm_per_s": 2.06, "quadrupole_splitting_mm_per_s": 0.74, "Vzz_1e21_V_per_m2": -8.76, "asymmetry": 0.3, "Vzz_axis": "at 69° to its shortest bond (to Ni)"}, "Sn3": {"isomer_shift_mm_per_s": 1.95, "quadrupole_splitting_mm_per_s": -1.79, "Vzz_1e21_V_per_m2": 18.9, "asymmetry": 0.95, "Vzz_axis": "at 84° to its shortest bond (to Ni)"}}, "mean_isomer_shift_mm_per_s": 2.02}, "ground_state": {"method": "r²SCAN", "program": "dft", "energy_above_hull_meV_per_atom": 107, "magnetic_order": "none"}, "notes_on_the_results": {"notes": ["By Löwdin's projections, Sn1's valence shell holds 1.43 s and 2.80 p electrons, of which the p orbital along the axis of Vzz holds 1.05 electrons, and the two across it 0.87 each on average; Sn2's valence shell holds 1.39 s and 2.77 p electrons, of which the p orbital along the axis of Vzz holds 1.02 electrons, and the two across it 0.88 each on average; Sn3's valence shell holds 1.44 s and 2.90 p electrons, of which the p orbital along the axis of Vzz holds 0.83 electrons, and the two across it 1.03 each on average. These counts move charge from anions to cations, so they compare only between sites with like neighbours, and to about 0.03 electron. In our tests an imbalance of under 0.2 electron followed the gradient poorly. In a few test crystals an s electron was worth about +3.6 mm/s of shift, and a p electron −0.4."]}, "run_times": {"this_property": ["r²SCAN single point with electric field gradients, 2 runs (6 atoms): 49 s (1,176 k-points) and 92 s (2,673 k-points) on 16 vCPUs (Intel Xeon).", "r²SCAN single point (6 atoms, 576 k-points): 50 s on 4 vCPUs (Intel Xeon).", "Together these used 41 vCPU-minutes."]}}